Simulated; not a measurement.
{"formula": "KLiMoO4·H2O", "space_group": "Pbca", "property": "effective masses", "method": {"name": "r²SCAN without spin–orbit coupling or phonons, as the bare bands' conductivity masses, averaged over each edge's carriers at 300 K", "program": "The DFT code and BoltzTraP2 26.3.1"}, "notes": ["A carrier's mass is the harmonic mean over directions.", "The distance to the next band is the least at one k-point, among the states within 0.1 eV of the edge.", "A density-of-states mass gives the effective density of states at 300 K, and can lie under the conductivity mass where a band isn't parabolic.", "Coordinates of k are in the reciprocal axes of the conventional cell.", "The remaining notes are on the crystal's structure and ground state.", "In a wide-gap oxide of Ti, V, Nb, Ta, Mo or W, the gap in r²SCAN is typically 0 to 15% below the measured edge of absorption, by our tests."], "caution": "Some of these results are doubtful; see the notes after them.", "values": {"electron_mass_mₑ": 15, "electron_masses_by_direction_mₑ": {"along b": 11, "along c": 15, "along a": 24}, "electron_density_of_states_mass_mₑ": 12, "effective_density_of_conduction_states_at_300_K_per_cm3": 1e+21, "conduction_bottom_at": "near k = (0.41, 0, 0)", "distance_to_the_next_conduction_band_eV": 0.0, "hole_mass_mₑ": 12, "hole_masses_by_direction_mₑ": {"along b": 5.5, "along a": 19, "along c": 39}, "hole_density_of_states_mass_mₑ": 11, "effective_density_of_valence_states_at_300_K_per_cm3": 9e+20, "valence_top_at": "Γ", "distance_to_the_next_valence_band_eV": 0.0}, "structure": {"cell": {"a": 7.675, "b": 12.818, "c": 10.601}, "sites": [["K", "8c", 0.1874, 0.133, 0.1969], ["Li", "8c", 0.0127, 0.1766, 0.9314], ["Mo", "8c", 0.0632, 0.6243, 0.8696], ["O", "8c", 0.0327, 0.005, 0.6681], ["O", "8c", 0.0659, 0.1944, 0.5192], ["O", "8c", 0.0809, 0.7027, 0.7324], ["O", "8c", 0.139, 0.6048, 0.447], ["O", "8c", 0.226, 0.1011, 0.9337], ["H", "8c", 0.1611, 0.5293, 0.4436], ["H", "8c", 0.2521, 0.6352, 0.4729]], "relaxed_in": "r²SCAN", "starting_structure": "a measured one from the Crystallography Open Database"}, "ground_state": {"method": "r²SCAN", "program": "dft", "energy_above_hull_meV_per_atom": 0, "magnetic_order": "none"}, "notes_on_the_results": {"notes": ["A check of the slopes at some points suggests that the interpolation makes the holes about 9% too light."], "on_the_method": {"known_error": "We have no test on bands as narrow as its electrons' and holes', whose masses depend strongly on the functional, and whose real carriers often hop as small polarons."}}, "run_times": {"this_property": ["r²SCAN single point with band energies, 6 runs (80 atoms, 12 k-points): from 8 s (bands at 1 k-point) to 2.2 min (bands at 320 k-points) on 16 vCPUs (AMD EPYC), summing to 6.1 min.", "BoltzTraP2, band interpolation and Boltzmann transport (80 atoms, 44 bands, 129 irreducible k-points): 6 s on 4 vCPUs (Intel Xeon).", "Together these used 97 vCPU-minutes."]}}